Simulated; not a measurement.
{"material": "amorphous W₈₀Si₂₀", "family": "amorphous metals", "design": {"base": "W", "second": "Si", "second_percent": 20, "third": null, "third_percent": 0, "fourth": null, "fourth_percent": 0}, "nominal_atomic_percent": {"Si": 20.0, "W": 80.0}, "method": "One cell of this glass, which learned potentials quenched from the melt and DFT then relaxed. One cell's values scatter about the glass's. So fast a quench leaves more disorder than a real glass has, and the composition may really crystallise or unmix. VASP then calculated the cells in r²SCAN at one k-point, without spin. A cell counts as relaxed if no force is over 0.15 eV/Å. For the moduli, our DFT code relaxed the atoms of this cell further, to a tolerance of 0.01 eV/Å, in r²SCAN at one k-point, at VASP's volume and with spin treated as in VASP. No atom moved by more than 0.03 Å. Our DFT code then relaxed the atoms again under each of six strains, at ±1%. A cell gives no moduli if an atom then moves by over 0.15 Å. One k-point is coarse for a metal, so a finer mesh could move the moduli either way. The moduli are Voigt's averages, an upper bound. Neighbours are counted within the mean of their solid-angle shells, and their means are over the atoms. The mean bond length averages each kind of bond's median. The formation energy is from the elements' crystals and molecules, whose runs had their own cutoff and k-meshes, with no correction.", "check_against_measurements": {"summary": "Against measurements on amorphous metals, this method's mean error, and its root-mean-square error in a change, were: density 3% high and 9% (31 cases); Young's modulus 9% low and 17% (58 cases, and 2 with no value). Over amorphous materials of all sorts, they were 1% high and 2% for 50 bond lengths, and 1% high and 13% for 53 coordination numbers. No formation energy or thermal conductivity was compared. Magnetisations were compared almost only for alloys rich in Fe, Co and Ni. The spins start parallel, so a dilute alloy can keep a moment here and really be no ferromagnet, as Co₄₅Y₅₅ did, with 0.12 T. Moduli for which DFT relaxed the atoms under strain, as here, weren't compared with measurements. In those that were, a learned potential proposed how the atoms shift, which relaxes them less fully, and so gives stiffer values. So this record's method is probably further below measured moduli, on average, than that comparison shows.", "properties": {"density": {"bar": "missed, with an error in a change of 9%, against a bar of 5.5% and 80% for predicting no change", "least_change_taken_as_resolved": "10%"}, "Young's modulus": {"bar": "unchecked", "least_change_taken_as_resolved": "22%"}}}, "atoms_in_the_cell": {"Si": 20, "W": 80}, "density_g_per_cm3": 16.211, "youngs_modulus_gpa": 175.072, "mean_coordination": 12.62, "mean_bond_length_angstrom": 2.825, "formation_energy_ev_per_atom": 0.249, "bulk_modulus_gpa": 260.485, "shear_modulus_gpa": 63.067, "failures": [], "structure_from_the_learned_potential": {"cubic_cell_side_angstrom": 11.607, "positions_angstrom": {"Si": [[8.115, 2.533, 7.748], [11.526, 4.51, 4.168], [0.84, 11.065, 0.514], [4.189, 11.181, 2.798], [2.139, 3.07, 1.394], [5.935, 8.353, 9.227], [5.018, 10.841, 10.887], [6.149, 1.377, 9.154], [5.432, 2.858, 11.31], [9.889, 9.685, 10.148], [0.388, 9.401, 5.313], [7.95, 5.692, 1.808], [3.452, 2.093, 9.515], [7.964, 7.143, 10.171], [3.831, 5.634, 7.288], [10.084, 2.672, 11.494], [5.153, 10.712, 6.037], [5.97, 1.179, 1.68], [0.51, 3.021, 6.542], [3.829, 7.696, 1.985]], "W": [[6.404, 6.366, 7.879], [7.992, 9.518, 3.535], [1.951, 7.017, 8.626], [0.037, 7.964, 0.71], [1.659, 5.151, 6.037], [1.752, 9.836, 7.581], [6.342, 7.482, 2.726], [7.995, 11.073, 6.4], [9.84, 4.106, 6.137], [4.569, 3.944, 5.4], [6.042, 10.668, 8.391], [10.272, 1.337, 6.956], [3.005, 9.79, 0.877], [0.454, 5.105, 10.969], [11.423, 3.557, 1.828], [5.91, 1.628, 6.601], [2.088, 3.223, 4.139], [11.283, 6.761, 5.14], [8.39, 1.832, 5.269], [9.647, 10.273, 1.323], [6.46, 5.209, 10.694], [1.109, 0.557, 5.668], [6.297, 4.954, 3.511], [8.484, 4.843, 8.75], [8.555, 0.291, 9.076], [4.348, 3.216, 2.406], [4.3, 8.514, 7.221], [6.35, 10.255, 1.529], [8.956, 3.819, 3.412], [3.915, 1.216, 4.823], [11.336, 5.412, 7.979], [3.628, 5.946, 3.778], [5.402, 8.077, 0.053], [3.625, 1.19, 0.497], [10.469, 8.527, 3.214], [7.197, 4.321, 6.077], [7.263, 3.339, 1.34], [7.867, 2.844, 10.295], [8.395, 0.868, 2.719], [2.439, 7.179, 11.494], [1.927, 5.507, 1.867], [9.516, 8.871, 5.712], [6.398, 11.485, 4.106], [10.595, 3.088, 8.991], [2.372, 11.426, 10.17], [7.446, 9.745, 10.805], [10.755, 10.567, 7.607], [4.27, 6.362, 9.684], [10.499, 7.074, 9.865], [6.805, 8.763, 5.932], [8.349, 8.915, 8.304], [1.104, 1.277, 8.337], [9.424, 5.186, 11.473], [5.393, 3.739, 8.591], [2.772, 10.325, 4.969], [6.358, 2.467, 3.898], [10.996, 2.023, 4.184], [10.129, 11.146, 4.511], [4.666, 8.932, 4.075], [0.605, 10.465, 2.913], [3.541, 9.117, 9.725], [8.519, 6.527, 4.251], [8.546, 7.94, 1.038], [10.669, 6.038, 2.3], [11.362, 8.062, 7.529], [10.806, 1.001, 1.631], [1.911, 4.11, 8.875], [8.304, 0.647, 0.114], [3.558, 0.021, 7.669], [4.917, 5.548, 1.148], [2.073, 0.965, 2.774], [0.75, 9.267, 10.107], [10.924, 0.344, 10.31], [2.994, 2.639, 6.954], [1.117, 2.227, 10.932], [8.955, 6.642, 6.961], [2.349, 7.617, 5.683], [1.538, 7.945, 3.071], [5.458, 6.641, 5.469], [3.34, 4.221, 11.125]]}}, "structure_relaxed_by_dft": {"cubic_cell_side_angstrom": 11.608, "positions_angstrom": {"Si": [[8.254, 2.589, 7.703], [0.02, 4.526, 4.11], [0.654, 10.798, 0.489], [4.166, 11.153, 2.801], [2.151, 3.063, 1.416], [5.923, 8.345, 9.272], [4.994, 10.889, 10.803], [5.994, 1.327, 9.242], [5.5, 2.879, 11.379], [9.868, 9.747, 10.147], [0.388, 9.413, 5.309], [8.062, 5.715, 1.87], [3.411, 2.046, 9.546], [7.94, 7.168, 10.173], [3.826, 5.634, 7.283], [10.056, 2.697, 11.453], [5.15, 10.684, 6.038], [5.991, 1.264, 1.723], [0.526, 3.021, 6.608], [3.774, 7.636, 1.997]], "W": [[6.391, 6.355, 7.936], [7.954, 9.564, 3.474], [1.946, 6.992, 8.66], [0.039, 8.044, 0.769], [1.658, 5.149, 6.061], [1.778, 9.833, 7.592], [6.342, 7.506, 2.676], [7.968, 11.093, 6.363], [9.934, 4.199, 6.055], [4.584, 3.915, 5.428], [6.064, 10.644, 8.365], [10.339, 1.296, 6.965], [2.988, 9.776, 0.913], [0.454, 5.036, 10.968], [11.419, 3.581, 1.767], [5.97, 1.613, 6.622], [2.118, 3.187, 4.157], [11.239, 6.734, 5.103], [8.445, 1.836, 5.249], [9.612, 10.285, 1.301], [6.499, 5.217, 10.698], [1.132, 0.572, 5.595], [6.317, 4.981, 3.513], [8.472, 4.849, 8.748], [8.471, 0.329, 9.016], [4.35, 3.269, 2.494], [4.337, 8.409, 7.28], [6.224, 10.33, 1.465], [9.002, 3.872, 3.516], [3.948, 1.184, 4.807], [11.282, 5.362, 8.067], [3.607, 5.952, 3.832], [5.299, 8.104, 0.072], [3.744, 1.214, 0.435], [10.43, 8.571, 3.22], [7.227, 4.308, 6.097], [7.374, 3.393, 1.343], [7.806, 2.826, 10.224], [8.406, 0.912, 2.691], [2.384, 7.121, 11.463], [1.898, 5.527, 1.887], [9.515, 8.883, 5.712], [6.408, 11.51, 4.121], [10.638, 3.044, 9.002], [2.325, 11.402, 10.293], [7.435, 9.756, 10.778], [10.733, 10.519, 7.637], [4.271, 6.3, 9.693], [10.468, 7.152, 9.801], [6.812, 8.791, 5.901], [8.374, 8.915, 8.288], [1.125, 1.226, 8.334], [9.408, 5.247, 11.393], [5.223, 3.671, 8.577], [2.781, 10.273, 5.042], [6.375, 2.503, 3.925], [11.032, 2.053, 4.153], [10.14, 11.185, 4.508], [4.691, 8.923, 4.038], [0.596, 10.518, 2.921], [3.508, 9.11, 9.716], [8.486, 6.567, 4.305], [8.462, 7.959, 0.991], [10.693, 6.09, 2.309], [11.421, 7.961, 7.433], [10.825, 1.012, 1.572], [1.95, 4.09, 8.866], [8.342, 0.667, 0.072], [3.576, 0.004, 7.708], [4.907, 5.536, 1.14], [2.117, 0.962, 2.753], [0.738, 9.199, 10.023], [10.953, 0.363, 10.294], [3.008, 2.574, 6.949], [1.093, 2.251, 10.948], [8.925, 6.66, 6.978], [2.346, 7.607, 5.716], [1.562, 7.993, 3.138], [5.456, 6.644, 5.464], [3.362, 4.159, 11.152]]}}, "run_times": ["tight r²SCAN relaxation in our DFT code, 6 runs (100 atoms): 35 to 94 s each on 16 vCPUs (Intel Xeon).", "r²SCAN relaxations in our DFT code at a strain of each sign, 19 runs (100 atoms): 37 to 174 s each on 16 vCPUs (AMD EPYC, Intel Xeon)."]}